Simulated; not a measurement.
{"formula": "Sr3Ni2Zn2As4", "space_group": "P-3m1", "property": "magnetic ground state among collinear orders", "method": {"name": "r²SCAN", "program": "dft", "known_error": "On metals of V to Ni other than oxides and halides in our tests, it told rightly whether a magnet has a net moment or is an antiferromagnet in 82 of 96, made strong magnets' net moments 14% too large on average, and gave moments to 13 of 22 that have no magnetic order. Its competing phases and elements may have used any of our builds. Put on one zero, their energies agreed within 0.13 meV per atom in nine of ten, but about one magnetic run in fifty ended in another state."}, "notes": ["The moments are spins alone, and a site's is that within a sphere whose radius is about 0.4 of its atom's shortest bond.", "Moments that are too large can reverse the polarisation's sign, as they do in iron.", "In our tests r²SCAN made most magnetic metals' net moments too large, a few by over half. A weak moment can be several times too large, and even a large one may not be real."], "caution": "Some of these results are doubtful; see the notes after them.", "structure": {"cell": {"a": 4.126, "c": 16.288}, "sites": [["Sr", "1a", 0, 0, 0], ["Sr", "2c", 0, 0, 0.2737], ["Ni", "2d", "1/3", "2/3", 0.1369], ["Zn", "2d", "1/3", "2/3", 0.5571], ["As", "2d", "1/3", "2/3", 0.3973], ["As", "2d", "1/3", "2/3", 0.8626]], "relaxed_in": "r²SCAN", "starting_structure": "a calculated one from the Alexandria database"}, "values": {"magnetic_order": "ferromagnetic", "kind_of_order_is_decided_in_this_method": false, "net_moment_μB_per_formula_unit": 0.54, "magnetisation_T": 0.026, "site_moments_μB": {"Ni": 0.23}, "spin_polarisation_at_fermi_level_percent": -58, "list_of_orders": [{"order": "spins opposed in none of the Ni–Ni pairs at 5.06 Å and all at 12.06 Å", "energy_meV_per_magnetic_atom": 0.0}, {"order": "parallel spins", "energy_meV_per_magnetic_atom": 0}, {"order": "spins opposed in all of the Ni–Ni pairs at 5.06 Å and all at 12.06 Å", "energy_meV_per_magnetic_atom": 1.1}, {"order": "spins opposed in all of the Ni–Ni pairs at 5.06 Å and none at 12.06 Å", "energy_meV_per_magnetic_atom": 2.1}]}, "ground_state": {"method": "r²SCAN", "program": "dft", "energy_above_hull_meV_per_atom": 57}, "notes_on_the_results": {"notes": ["By their coarse meshes of k-points, the list's energies can be several meV off.", "The polarisation is averaged over about 0.1 eV, and is negative since it favours the minority spin.", "The magnetic order is undecided, since the lowest states are too close to rank with confidence. One of them has opposed spins and no net moment, and the values are for another. DFT often gives a metal weak moments that the real one lacks, so this one's may not be real.", "This is the lowest state found from ten collinear starts. The list's distances and energies, per Ni, are from rougher runs with fewer k-points, on the structure relaxed from parallel spins. With the full k-points, and relaxed only where that promised a gain, the best other state lies within 0.1 meV per Ni of it. The list leaves out the state without moments, which lies at +6.2."]}}